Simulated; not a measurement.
{"material": "amorphous SiO₂/largely crystalline HfO₂ with an oxide layer of 75% Pr and 25% Sc", "family": "dipole layers between amorphous silica and largely crystalline hafnia", "design": {"dopant": "Pr", "codopant": "Sc", "share": 25}, "added_cations_1e14_per_cm2": {"Pr": 5.44, "Sc": 1.81}, "method": "Learned potentials made this structure. NEP89 quenched the two films, and PET-MAD relaxed them, and then, with every mass set to 25 u, melted the middle of the stack at 5000 K, held it at 3200 K for 4.5 ps, cooled it to 1400 K in 9 ps and then to 100 K, and relaxed it. r²SCAN in our DFT code at 500 eV (PAW, Γ point, dipole correction) then relaxed it for up to 12 steps, towards 0.12 eV/Å. Atoms tagged 0 stayed where the potentials put them, and those tagged 2 moved as one body. The undoped stacks' and crystalline oxides' values were calculated beforehand in our DFT code, with the same PAW files. A threshold shift is the vacuum step of a blank, which is the same stack with a layer of HfO₂, less this stack's. The learned potential is poor for open 4f shells, so it melted La in place of Pr, and only the DFT relaxation tells the two apart. There Pr is trivalent, with its 4f electrons held in the core, so their levels are left out of the gap.", "check_against_measurements": "This method missed its check: for six elements, differences between mean shifts were 0.32 V off, where 0.25 was allowed and predicting no change gives 0.44. That supports a large change's direction, and not its size. The other quantities are unchecked. No measured shift was compared for Pr. Measured with Sc alone, in other stacks: −0.05 V for a whole film of its oxide, with fixed charge taken out (Adachi et al., ECS Transactions 11(4), 157, 2007).", "limits": "There is no silicon channel, gate metal or fixed charge, and the layer was put at the interface by hand. The potentials have no explicit long-range electrostatics. PET-MAD's energies favour large dipoles more than r²SCAN's do, so it probably exaggerates differences between layers. The slab's free faces can set its gap. The melt's height is fixed by an assumed volume for each oxide, which the added thickness mostly repeats.", "note": "This is one small glass. Its step scatters from glass to glass by 0.6 to 1.2 V, depending on the layer, so only the mean of many is a prediction. A state's shares are as our DFT code divides it among the atoms, and another division would give other shares.", "caution": "Some of these results are doubtful; see the notes after them.", "zero_of_the_shifts": "The blank only adds HfO₂ to HfO₂, which should shift nothing, yet its vacuum step lies 0.26 ± 0.05 V from that of the stack with no layer, for an unknown cause. So the zero of these shifts is unsure by about that much, and those from the blank were mostly more negative than the measured ones.", "threshold_shift_of_all_cells_V": {"mean": -0.651, "standard_error": 0.072, "cells": 128, "mean_from_the_stack_with_no_layer": -0.387}, "r2SCAN": {"vacuum_step_hafnia_less_silica_eV": -0.153, "slab_gap_eV": 3.794, "highest_filled_state_shares": {"O": 0.94, "Si": 0.0, "Hf": 0.03, "Pr": 0.0, "Sc": 0.02}, "lowest_empty_state_shares": {"O": 0.47, "Si": 0.11, "Hf": 0.03, "Pr": 0.39, "Sc": 0.0}, "threshold_shift_V": -1.507, "largest_force_left_eV_per_angstrom": 0.08, "dopants": {"Pr": {"effective_coordination_number": 5.95, "oxygen_bond_angstrom": 2.448, "share_of_its_oxygens_on_Si": 0.67, "share_of_its_oxygens_on_Hf": 0.42}, "Sc": {"effective_coordination_number": 5.62, "oxygen_bond_angstrom": 2.116, "share_of_its_oxygens_on_Si": 0.2, "share_of_its_oxygens_on_Hf": 0.8}}, "Si_O_Si_bridges": 41, "oxygens_on_one_Si": 14, "O_O_bonds": 0}, "structure_from_the_learned_potentials": {"cell_angstrom": [10.5, 10.5, 29.0], "elements": "O O O O O O Si O O O O Si O Si O O O O O O Si Si O O O Si O O Si Si O O Si O O O Si Si O O O Si O Si O Si O O O O O Si Si Si O O Si Si O Si O Si O Si O O O Si O O O Si O Hf Hf O O Hf O Hf Hf O O Hf O O Hf O O O O O Hf Hf Hf O O O O O O Hf O Hf O O O Hf O Hf O Hf Hf Hf O O Hf O O O O O O Hf O O O O O O O O Hf O O O Hf Hf O O Hf Hf O O O O Pr Pr O Pr O O O O Sc O O O Pr Pr Sc O Pr O", "tags": "01110010100100101010101110010100001011001011010001100111001001001101110112221122112222222111111122212222122211122111112121111222112112212122211111111111111111111111", "positions_angstrom": [[5.513, 0.102, 5.482], [9.435, 0.672, 9.674], [0.39, 7.151, 12.078], [5.599, 7.263, 10.613], [1.048, 9.253, 6.246], [4.401, 6.578, 8.371], [4.333, 3.622, 9.576], [0.268, 1.223, 5.441], [4.321, 2.342, 10.566], [9.171, 1.807, 7.428], [7.974, 6.078, 5.313], [7.192, 6.428, 13.691], [6.774, 4.021, 6.292], [9.333, 6.546, 8.055], [8.244, 0.547, 12.171], [2.059, 8.61, 8.56], [0.776, 9.084, 17.125], [5.366, 3.629, 8.373], [1.089, 9.048, 10.769], [2.837, 3.448, 8.933], [4.833, 7.875, 9.313], [8.251, 4.642, 6.092], [4.677, 4.865, 10.528], [9.702, 6.885, 9.644], [7.892, 5.333, 14.707], [6.03, 10.327, 8.497], [4.247, 4.987, 6.329], [6.809, 0.01, 9.939], [10.263, 1.562, 8.58], [2.306, 9.592, 9.803], [8.074, 7.434, 7.5], [4.642, 2.486, 6.074], [9.298, 1.867, 5.807], [9.106, 3.44, 5.37], [6.388, 2.581, 12.046], [2.879, 0.58, 5.982], [8.33, 10.488, 10.66], [3.5, 4.937, 13.505], [4.71, 0.629, 7.956], [7.489, 8.835, 5.386], [1.553, 7.208, 15.238], [4.408, 0.924, 6.366], [8.957, 8.962, 10.942], [1.305, 3.12, 12.986], [7.22, 0.104, 7.443], [4.832, 2.287, 12.13], [5.75, 8.758, 8.259], [9.016, 5.047, 7.481], [2.831, 7.26, 6.425], [1.817, 2.728, 11.508], [2.349, 0.707, 9.95], [1.318, 0.357, 6.362], [1.547, 7.996, 7.152], [1.998, 2.36, 9.945], [3.735, 5.413, 14.996], [4.233, 3.569, 13.057], [7.268, 7.373, 6.067], [4.265, 6.544, 6.749], [3.76, 9.052, 14.781], [5.257, 3.793, 6.76], [1.049, 0.831, 7.899], [5.192, 5.994, 11.528], [5.643, 7.14, 6.106], [7.098, 10.354, 5.831], [4.302, 0.936, 12.796], [3.79, 8.911, 10.159], [0.276, 7.023, 7.435], [0.478, 8.392, 15.683], [9.493, 7.698, 15.734], [0.49, 2.721, 9.393], [8.124, 0.929, 5.169], [10.234, 7.939, 10.822], [7.976, 7.788, 18.129], [0.336, 1.879, 23.4], [0.337, 7.134, 23.398], [5.589, 3.032, 23.822], [6.319, 7.668, 14.277], [3.515, 3.413, 19.559], [9.09, 8.284, 23.823], [9.088, 9.719, 22.294], [9.553, 8.968, 18.548], [2.534, 9.302, 19.867], [2.082, 8.282, 23.824], [7.336, 7.136, 23.403], [7.336, 0.63, 21.814], [3.836, 0.63, 21.812], [2.087, 4.468, 22.301], [5.587, 8.284, 23.831], [9.087, 5.842, 23.772], [8.603, 2.861, 16.668], [5.677, 7.076, 19.672], [9.511, 5.329, 17.76], [5.193, 8.308, 15.988], [5.252, 5.714, 18.279], [8.474, 3.555, 18.552], [1.518, 6.424, 18.157], [7.34, 3.356, 22.007], [3.837, 5.881, 21.816], [0.34, 5.873, 21.819], [2.294, 1.245, 16.658], [0.338, 3.347, 22.009], [3.836, 7.132, 23.403], [5.584, 0.592, 23.768], [2.086, 9.717, 22.293], [3.992, 7.272, 17.603], [0.337, 8.597, 22.0], [2.09, 5.84, 23.773], [5.588, 4.473, 22.297], [9.824, 7.319, 19.739], [2.219, 10.478, 18.171], [8.735, 0.891, 15.039], [5.586, 9.72, 22.299], [9.09, 4.47, 22.3], [7.379, 0.591, 19.681], [0.288, 0.348, 18.787], [8.992, 4.774, 20.234], [2.392, 5.711, 16.572], [6.775, 2.065, 18.39], [2.085, 3.029, 23.83], [6.089, 6.53, 16.572], [3.837, 3.355, 22.012], [5.71, 9.894, 20.095], [1.986, 4.423, 20.205], [4.33, 8.618, 19.33], [0.507, 9.338, 14.358], [9.086, 0.589, 23.767], [3.838, 8.604, 22.014], [0.336, 0.623, 21.815], [5.208, 4.296, 20.015], [8.873, 9.765, 20.242], [7.336, 5.882, 21.819], [8.856, 2.044, 19.991], [7.327, 1.186, 16.513], [9.087, 3.032, 23.826], [5.585, 5.842, 23.771], [6.394, 9.885, 15.828], [7.337, 1.886, 23.396], [0.287, 5.568, 19.383], [7.336, 8.604, 22.012], [2.085, 0.587, 23.765], [3.836, 1.882, 23.397], [0.372, 1.887, 19.99], [2.471, 1.658, 19.449], [7.16, 5.133, 18.39], [8.184, 10.408, 17.915], [3.627, 4.418, 17.815], [2.369, 8.487, 13.126], [4.005, 1.083, 15.04], [1.842, 2.124, 14.113], [0.354, 2.356, 16.052], [10.217, 3.421, 13.259], [8.479, 7.146, 13.043], [6.395, 5.583, 12.519], [0.157, 3.294, 18.609], [7.822, 6.59, 19.854], [4.143, 9.78, 17.67], [3.893, 6.264, 12.525], [6.097, 2.107, 15.225], [7.838, 2.722, 13.625], [8.307, 9.4, 13.925], [8.115, 6.325, 16.762], [1.917, 4.684, 13.156], [10.267, 5.796, 13.947], [1.026, 4.545, 15.824]]}, "structure_after_r2SCAN": {"cell_angstrom": [10.5, 10.5, 29.0], "elements": "O O O O O O Si O O O O Si O Si O O O O O O Si Si O O O Si O O Si Si O O Si O O O Si Si O O O Si O Si O Si O O O O O Si Si Si O O Si Si O Si O Si O Si O O O Si O O O Si O Hf Hf O O Hf O Hf Hf O O Hf O O Hf O O O O O Hf Hf Hf O O O O O O Hf O Hf O O O Hf O Hf O Hf Hf Hf O O Hf O O O O O O Hf O O O O O O O O Hf O O O Hf Hf O O Hf Hf O O O O Pr Pr O Pr O O O O Sc O O O Pr Pr Sc O Pr O", "tags": "01110010100100101010101110010100001011001011010001100111001001001101110112221122112222222111111122212222122211122111112121111222112112212122211111111111111111111111", "positions_angstrom": [[5.513, 0.102, 5.482], [9.443, 0.658, 9.667], [0.445, 7.034, 12.005], [5.608, 7.262, 10.598], [1.048, 9.253, 6.246], [4.401, 6.578, 8.371], [4.33, 3.606, 9.574], [0.268, 1.223, 5.441], [4.345, 2.324, 10.542], [9.171, 1.807, 7.428], [7.974, 6.078, 5.313], [7.252, 6.314, 13.538], [6.774, 4.021, 6.292], [9.333, 6.546, 8.055], [8.235, 0.503, 12.163], [2.059, 8.61, 8.56], [0.722, 8.934, 16.961], [5.366, 3.629, 8.373], [1.086, 9.017, 10.774], [2.837, 3.448, 8.933], [4.832, 7.876, 9.312], [8.251, 4.642, 6.092], [4.604, 4.891, 10.472], [9.679, 6.861, 9.634], [7.934, 5.174, 14.52], [6.03, 10.327, 8.497], [4.247, 4.987, 6.329], [6.823, -0.011, 9.928], [10.263, 1.562, 8.58], [2.298, 9.579, 9.813], [8.074, 7.434, 7.5], [4.642, 2.486, 6.074], [9.298, 1.867, 5.807], [9.106, 3.44, 5.37], [6.442, 2.613, 11.98], [2.879, 0.58, 5.982], [8.34, 10.468, 10.653], [3.509, 4.896, 13.451], [4.71, 0.629, 7.956], [7.489, 8.835, 5.386], [1.507, 7.086, 15.074], [4.408, 0.924, 6.366], [8.978, 8.941, 10.94], [1.344, 3.039, 12.976], [7.22, 0.104, 7.443], [4.903, 2.27, 12.102], [5.75, 8.758, 8.259], [9.016, 5.047, 7.481], [2.831, 7.26, 6.425], [1.807, 2.677, 11.482], [2.347, 0.689, 9.929], [1.318, 0.357, 6.362], [1.547, 7.996, 7.152], [2.002, 2.348, 9.928], [3.752, 5.402, 14.93], [4.256, 3.558, 12.979], [7.268, 7.373, 6.067], [4.265, 6.544, 6.749], [3.775, 8.898, 14.641], [5.257, 3.793, 6.76], [1.049, 0.831, 7.899], [5.161, 5.983, 11.481], [5.643, 7.14, 6.106], [7.098, 10.354, 5.831], [4.387, 0.898, 12.727], [3.781, 8.894, 10.162], [0.276, 7.023, 7.435], [0.422, 8.258, 15.52], [9.453, 7.533, 15.564], [0.491, 2.724, 9.375], [8.124, 0.929, 5.169], [10.227, 7.883, 10.83], [7.927, 7.614, 17.964], [0.275, 1.685, 23.23], [0.276, 6.94, 23.228], [5.528, 2.838, 23.651], [6.419, 7.554, 14.184], [3.464, 3.221, 19.412], [9.03, 8.09, 23.652], [9.027, 9.525, 22.124], [9.506, 8.791, 18.406], [2.489, 9.108, 19.71], [2.021, 8.088, 23.654], [7.275, 6.941, 23.233], [7.275, 0.436, 21.643], [3.775, 0.436, 21.641], [2.026, 4.274, 22.131], [5.526, 8.089, 23.66], [9.026, 5.647, 23.601], [8.544, 2.756, 16.47], [5.619, 6.884, 19.492], [9.474, 5.183, 17.629], [5.169, 8.13, 15.853], [5.208, 5.517, 18.112], [8.435, 3.375, 18.382], [1.458, 6.319, 18.051], [7.279, 3.162, 21.836], [3.776, 5.687, 21.646], [0.279, 5.679, 21.648], [2.278, 1.069, 16.538], [0.277, 3.153, 21.839], [3.775, 6.938, 23.232], [5.523, 0.398, 23.598], [2.025, 9.523, 22.123], [3.936, 7.071, 17.426], [0.276, 8.403, 21.83], [2.029, 5.646, 23.602], [5.527, 4.278, 22.127], [9.742, 7.146, 19.604], [2.156, 10.304, 18.028], [8.772, 0.736, 14.971], [5.525, 9.526, 22.128], [9.03, 4.276, 22.13], [7.335, 0.41, 19.528], [0.239, 0.159, 18.661], [8.946, 4.586, 20.065], [2.366, 5.609, 16.485], [6.744, 1.884, 18.231], [2.024, 2.835, 23.659], [6.054, 6.331, 16.419], [3.776, 3.161, 21.842], [5.658, 9.712, 19.922], [1.91, 4.206, 20.033], [4.281, 8.435, 19.169], [0.427, 9.21, 14.201], [9.025, 0.395, 23.596], [3.777, 8.409, 21.843], [0.275, 0.429, 21.644], [5.162, 4.098, 19.846], [8.804, 9.577, 20.081], [7.275, 5.688, 21.648], [8.813, 1.862, 19.833], [7.317, 1.02, 16.381], [9.026, 2.837, 23.656], [5.524, 5.647, 23.601], [6.315, 9.769, 15.681], [7.276, 1.692, 23.226], [0.232, 5.42, 19.251], [7.275, 8.41, 21.842], [2.024, 0.393, 23.595], [3.775, 1.688, 23.227], [0.324, 1.724, 19.838], [2.409, 1.475, 19.3], [7.119, 4.949, 18.235], [8.148, 10.219, 17.762], [3.545, 4.257, 17.683], [2.306, 8.337, 13.007], [4.044, 0.847, 14.961], [1.914, 2.03, 14.064], [0.355, 2.24, 15.943], [10.249, 3.304, 13.27], [8.53, 7.018, 12.868], [6.373, 5.519, 12.415], [0.094, 3.074, 18.393], [7.758, 6.402, 19.694], [4.102, 9.581, 17.512], [3.863, 6.254, 12.48], [6.095, 1.964, 15.107], [7.888, 2.607, 13.626], [8.282, 9.275, 13.818], [8.072, 6.145, 16.614], [1.926, 4.619, 13.111], [10.289, 5.668, 13.876], [1.008, 4.439, 15.729]]}, "notes_on_the_results": {"known_limit": "Where our DFT code holds a lanthanide's 4f shell in the core, it uses pslibrary's PAW files with an added f projector. That projector was set by agreement with VASP, so a repeat in VASP isn't wholly independent. "}, "run_times": ["melt and quench of 2 cells with the learned potential PET-MAD, 64 runs (164 atoms): 2,229 to 6,141 s each on 4 vCPUs (AMD EPYC, Intel Xeon).", "r²SCAN relaxation in our DFT code, 128 runs (164 atoms): 141 to 1,591 s each on 16 vCPUs (AMD EPYC, Intel Xeon).", "HSE06 single point in our DFT code, 4 runs (164 atoms): 401 to 1,098 s each on 16 vCPUs (AMD EPYC, Intel Xeon)."]}